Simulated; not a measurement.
{"material": "ScCd", "space_group": "Pm-3m (221)", "method": "Plane-wave PAW DFT in our DFT code, on a perfect, fully ordered crystal, which may really be disordered, or stable only at another pressure or temperature. The main method, r²SCAN, relaxed it at 0 K within its space group, and searched its primitive cell for a lower electronic or magnetic state. Its Fermi surface is in r²SCAN, PBEsol, LAK (the meta-GGA of Lebeda, Aschebrock and Kümmel), HSE06 and r²SCAN with spin–orbit coupling, all from that structure and any moments, with no further search. Spin–orbit coupling is left out unless it's named. The interpolated bands were cut into sheets at a row of energies, for a thermal mean at 295 K, and Chambers's formula was summed over the electrons' semiclassical orbits on them, without magnetic breakdown. Except in any section on phonons, the scattering isn't calculated. Every state is assumed to have either the same mean free path λ or the same relaxation time, whose size then cancels from the weak-field Hall coefficient.", "definitions": "The Hall tensor R is that of E = (R B) × J, and is negative for electrons. Its mean is a third of its trace. The Hall density is 1/|eR|, from that mean, and counts the carriers only for a single round pocket. ρλ is the resistivity times an equal path, and its mean is that of the mean conductivity. The Hall mobility is the size of the mean R over the mean resistivity, so in an anisotropic metal it mixes directions. It's left out where the anisotropy is extreme, or puts it above the mobility for every choice of axes. The ballistic conductance is per area of the named plane. x lies along a, y in the plane of a and b, and z at right angles to both.", "tests": "Our tests, as shares of a Hall tensor's largest component (or of 0.5e-10 m³/C, if that is more), for assumed scattering: in the main method, finer meshes and sheets moved about 4,000 metals' tensors at 0 K by a median 0.3%, about one in 100 by over 10%, and the worst by 56%. Our own sum over the triangles stands in for the orbits where the usual sheets failed, where ρλ differs over tenfold between directions, or where the tensors at 0 and 295 K lie very far apart. In PBEsol, VASP with BoltzTraP2 repeated 131 cells of up to 8 atoms within a median 2.5% for equal paths and 5% for equal times, though a tenth were over about 20% off, and the worst 73%. The finer settings moved the mean transverse magnetoresistance at 100 T nm by a median 0.3% of itself and up to 20%, where it's over 0.001%. HSE06's k-mesh is twice as coarse as the others', and neither it nor the phonons' meshes were tested.", "lab_check": "Our Hall coefficients missed their lab check, which was fixed beforehand for equal paths. In 15 nonmagnetic compounds at room temperature, two of them silicides and none an aluminide, the main method's differed from the measured ones by a median 59%, with one sign wrong, and 5 of 14 elements' signs were wrong too. For equal times the compounds' differed by 57%, with no sign wrong. With the phonons' own scattering they differed by 39%, with no sign wrong, in the 14 that gave a value. Most of the measurements are of films or were read off figures, and three doubtful ones were left out. Other studies of three of our worst misses, which we looked for only afterwards, differ from those used by up to tenfold and lie nearer to ours, so these figures may overstate our errors up to twofold.", "series": ["The Cd–Sc system: Hall coefficients", "Crystals in Pm-3m with 1 Cd and 1 X in the primitive cell: Hall coefficients", "Crystals in Pm-3m with 1 Sc and 1 X in the primitive cell: Hall coefficients"], "with_the_phonons'_scattering": {"method": "The linearised Boltzmann equation was solved at 295 K, at each functional's own 0 K lattice and without spin–orbit coupling, with harmonic phonons and their couplings from density-functional perturbation theory. It leaves out thermal expansion, anharmonicity, defects and all other scattering. The mean free path is ρλ over the resistivity, averaged over three axes.", "doubts": ["Some of these results are doubtful; see the notes after them."], "by_method": {"r²SCAN": {"Hall_coefficient_1e-10_m3_C": 0.134, "resistivity_uohm_cm": 18.4, "mean_free_path_nm": 6.41, "Hall_mobility_cm2_V_s": 0.73, "cell_lengths_A": [3.523, 3.523, 3.523]}, "PBEsol": {"Hall_coefficient_1e-10_m3_C": 0.046, "resistivity_uohm_cm": 21.2, "mean_free_path_nm": 5.32, "cell_lengths_A": [3.485, 3.485, 3.485]}, "RPBE": {"Hall_coefficient_1e-10_m3_C": 0.063, "resistivity_uohm_cm": 19.3, "mean_free_path_nm": 6.2, "Hall_mobility_cm2_V_s": 0.33, "cell_lengths_A": [3.587, 3.587, 3.587]}}, "the_resistivity's_lab_check": "This method missed its lab check. At room temperature the main method differed from the measured phonon-limited resistivities of 10 compounds by a factor of 1.6 on average (7 too low). Studies of one compound can differ by 70%. It differed from 16 less certain values, most of which include defects' resistance, by a factor of 1.9 on average (15 too low).", "notes_on_the_results": {"doubts": ["In r²SCAN, PBEsol and RPBE the program puts the Hall tensor's numerical error at over 5%."]}}, "Hall_coefficient_at_295_K_for_assumed_scattering_1e-10_m3_C": {"r²SCAN": {"equal_mean_free_paths": 1.4, "equal_relaxation_times": 1.37}, "PBEsol": {"equal_mean_free_paths": 1.36, "equal_relaxation_times": 1.5}, "LAK": {"equal_mean_free_paths": 1.45, "equal_relaxation_times": 1.52}, "HSE06": {"equal_mean_free_paths": 1.46, "equal_relaxation_times": 1.13}, "r²SCAN with spin–orbit coupling": {"equal_mean_free_paths": 1.35, "equal_relaxation_times": 1.35}}, "its_mean_for_equal_paths": {"sign": "All 5 methods with a value have it positive, though they share that assumption.", "range_across_methods_1e-10_m3_C": 0.11, "as_percent_of_their_mean_size": 7.8}, "from_that_mean": {"r²SCAN": {"sign": "as of holes", "Hall_density_1e22_per_cm3": 4.45, "Hall_density_per_atom": 0.972, "Hall_mobility_for_each_nm_of_path_cm2_V_s": 1.19}, "PBEsol": {"sign": "as of holes", "Hall_density_1e22_per_cm3": 4.6, "Hall_density_per_atom": 1.01, "Hall_mobility_for_each_nm_of_path_cm2_V_s": 1.18}, "LAK": {"sign": "as of holes", "Hall_density_1e22_per_cm3": 4.3, "Hall_density_per_atom": 0.94, "Hall_mobility_for_each_nm_of_path_cm2_V_s": 1.22}, "HSE06": {"sign": "as of holes", "Hall_density_1e22_per_cm3": 4.28, "Hall_density_per_atom": 0.935, "Hall_mobility_for_each_nm_of_path_cm2_V_s": 1.21}, "r²SCAN with spin–orbit coupling": {"sign": "as of holes", "Hall_density_1e22_per_cm3": 4.62, "Hall_density_per_atom": 1.01, "Hall_mobility_for_each_nm_of_path_cm2_V_s": 1.14}}, "by_band_in_r²SCAN_for_equal_paths": {"about": "The bands near the Fermi level, upwards in energy, but for those with next to no part. Two that a screw axis sticks together on a face of the zone count as one.", "bands": [{"percent_of_the_conductivity": 17.1, "part_of_the_mean_Hall_coefficient_1e-10_m3_C": 0.918}, {"percent_of_the_conductivity": 82.9, "part_of_the_mean_Hall_coefficient_1e-10_m3_C": 0.485}]}, "magnetoresistance": {"about": "The rise of the resistivity in a field, in % and to no finer than 0.001, for equal paths. It depends only on the field times the path. A mean is over fields and currents along x, y and z. These values have no lab check.", "transverse_mean": {"r²SCAN": {"100 T nm": 0.93, "1000 T nm": 21.0}, "PBEsol": {"100 T nm": 1.1, "1000 T nm": 22.0}, "LAK": {"100 T nm": 0.84, "1000 T nm": 20.0}, "HSE06": {"100 T nm": 0.83, "1000 T nm": 20.0}, "r²SCAN with spin–orbit coupling": {"100 T nm": 0.87, "1000 T nm": 21.0}}, "longitudinal_mean": {"r²SCAN": {"100 T nm": 0.18, "1000 T nm": 3.2}, "PBEsol": {"100 T nm": 0.24, "1000 T nm": 4.5}, "LAK": {"100 T nm": 0.18, "1000 T nm": 2.9}, "HSE06": {"100 T nm": 0.14, "1000 T nm": 2.2}, "r²SCAN with spin–orbit coupling": {"100 T nm": 0.11, "1000 T nm": 2.9}}}, "Fermi_surface": {"r²SCAN": {"rho_lambda_1e-16_ohm_m2": 11.8, "mean_speed_1e5_m_s": 4.67, "ballistic_conductance_1e15_S_m2": {"(001)": 0.567, "(110)": 0.653, "(111)": 0.679}}, "PBEsol": {"rho_lambda_1e-16_ohm_m2": 11.5, "mean_speed_1e5_m_s": 4.0, "ballistic_conductance_1e15_S_m2": {"(001)": 0.593, "(110)": 0.671, "(111)": 0.688}}, "LAK": {"rho_lambda_1e-16_ohm_m2": 11.9, "mean_speed_1e5_m_s": 4.9, "ballistic_conductance_1e15_S_m2": {"(001)": 0.56, "(110)": 0.645, "(111)": 0.672}}, "HSE06": {"rho_lambda_1e-16_ohm_m2": 12.1, "mean_speed_1e5_m_s": 6.21, "ballistic_conductance_1e15_S_m2": {"(001)": 0.543, "(110)": 0.635, "(111)": 0.67}}, "r²SCAN with spin–orbit coupling": {"rho_lambda_1e-16_ohm_m2": 11.9, "mean_speed_1e5_m_s": 4.66, "ballistic_conductance_1e15_S_m2": {"(001)": 0.562, "(110)": 0.648, "(111)": 0.675}}}, "at_0_K": {"Hall_coefficient_1e-10_m3_C": {"r²SCAN": {"equal_mean_free_paths": 1.4, "equal_relaxation_times": 1.4}}, "largest_change_of_a_component_with_finer_meshes_and_sheets_in_r²SCAN": {"equal_mean_free_paths": {"1e-10_m3_C": 0.002, "percent_of_the_largest_component": 0.1}, "equal_relaxation_times": {"1e-10_m3_C": 0.004, "percent_of_the_largest_component": 0.3}}}, "copper_calculated_likewise": {"Hall_coefficient_at_295_K_1e-10_m3_C": {"with_the_phonons'_scattering": {"r²SCAN": -0.399, "PBEsol": -0.389, "RPBE": -0.477}, "equal_mean_free_paths": {"r²SCAN": -0.357, "PBEsol": -0.358, "LAK": -0.35, "HSE06": -0.375}, "equal_relaxation_times": {"r²SCAN": -0.452, "PBEsol": -0.453, "LAK": -0.444, "HSE06": -0.472}}, "transverse_magnetoresistance_at_100_T_nm_percent": {"r²SCAN": 0.027, "PBEsol": 0.027, "LAK": 0.027, "HSE06": 0.028}}, "structure_in_r²SCAN": {"conventional_cell": {"lengths_A": [3.5225, 3.5225, 3.5225], "angles_deg": [90.0, 90.0, 90.0]}, "primitive_vectors_A": [[3.5225, 0.0, 0.0], [0.0, 3.5225, 0.0], [0.0, 0.0, 3.5225]], "fractional_sites": [["Sc", 0.0, 0.0, 0.0], ["Cd", 0.5, 0.5, 0.5]]}, "run_times": ["r²SCAN relaxation of the crystal, with a search for lower electronic states, in our DFT code (2 atoms): 21 s on 32 vCPUs (Intel Xeon).", "r²SCAN Fermi sheets at 295 K, with their orbits in a magnetic field, in our DFT code (2 atoms): 123 s on 16 vCPUs (Intel Xeon).", "r²SCAN Fermi sheets at 0 K, with their orbits in a magnetic field, in our DFT code, 2 runs (2 atoms): 8 to 19 s each on 16 vCPUs (AMD EPYC).", "PBEsol Fermi sheets at 295 K, with their orbits in a magnetic field, in our DFT code (2 atoms): 51 s on 16 vCPUs (Intel Xeon).", "LAK Fermi sheets at 295 K, with their orbits in a magnetic field, in our DFT code (2 atoms): 28 s on 16 vCPUs (AMD EPYC 9R45).", "HSE06 Fermi sheets at 295 K, with their orbits in a magnetic field, in our DFT code (2 atoms): 56 s on 16 vCPUs (AMD EPYC).", "r²SCAN with spin–orbit coupling Fermi sheets at 295 K, with their orbits in a magnetic field, in our DFT code (2 atoms): 69 s on 16 vCPUs (AMD EPYC 9755).", "r²SCAN phonons and their Hall coefficient, in our DFT code (2 atoms): 152 s on 32 vCPUs (AMD EPYC).", "PBEsol relaxation of the crystal, with a search for lower electronic states, in our DFT code (2 atoms): 11 s on 32 vCPUs (AMD EPYC).", "PBEsol phonons and their Hall coefficient, in our DFT code (2 atoms): 144 s on 32 vCPUs (Intel Xeon).", "RPBE relaxation of the crystal, with a search for lower electronic states, in our DFT code (2 atoms): 40 s on 32 vCPUs (Intel Xeon).", "RPBE phonons and their Hall coefficient, in our DFT code (2 atoms): 364 s on 32 vCPUs (Intel Xeon)."]}